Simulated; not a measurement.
{"formula": "Hf3O3N2", "space_group": "Cmcm", "property": "point defect", "of": {"defect": "interstitial N"}, "method": {"name": "r²SCAN supercell at one k-point, searched from several starting structures in PBEsol, corrected for its size, and set against HSE06's band edges", "program": "VASP 6.6.1, with our DFT code for the band edges and the permittivity, and pydefect 0.10.1 for the correction"}, "notes": ["Charges from +3 to −3 were calculated, in a supercell of 80 atoms whose images lie 10.5 Å apart. There, at one mean-value k-point, away from Γ, VASP relaxed 32 defect structures with PBEsol, and then, with r²SCAN, the best at each charge that the defect held. A relaxation stops, often at its first step in the second functional, once it is predicted to gain under 4 meV more in the first or 8 meV in the second, and that gain is counted. One that runs out of steps may have up to 50 meV left. The size correction (after Kumagai and Oba) uses a static permittivity of 12 to 22 by axis.", "The remaining notes are on the crystal's structure and ground state.", "The gap in r²SCAN is typically 20 to 30% too narrow, by our tests."], "caution": "Some of these results are doubtful; see the notes after them.", "values": {"host_band_gap_eV": 4.58, "stable_charges": [3, 1, 0, -1, -3], "further_charges_may_be_stable": true, "transition_levels": [{"charges": "+3/+1", "above_valence_band_eV": 1.13, "below_conduction_band_eV": 3.45}, {"charges": "+1/0", "above_valence_band_eV": 1.52, "below_conduction_band_eV": 3.06}, {"charges": "0/-1", "above_valence_band_eV": 1.95, "below_conduction_band_eV": 2.63}, {"charges": "-1/-3", "above_valence_band_eV": 3.04, "below_conduction_band_eV": 1.54}], "formation_energy_with_fermi_level_at_valence_band_top_eV": {"+3": -0.15, "+2": 1.06, "+1": 2.11, "0": 3.63, "-1": 5.58, "-2": 9.06, "-3": 11.67}, "formation_energy_with_fermi_level_in_mid_gap_eV": 3.29, "growth_for_these_energies": {"favours_the_defect": "most", "chemical_potentials_from_elements_at_0_K_eV": {"N": -1.03}, "in_equilibrium_with": ["the phases into which the crystal would decompose, in its place", "N₂ gas at 1000 K and 1 bar"]}, "opposite_growth": {"chemical_potentials_from_elements_at_0_K_eV": {"N": -1.79}, "in_equilibrium_with": ["the phases into which the crystal would decompose, in its place", "solid HfO₂ from the Materials Project", "solid Hf₂ON₂ from the Materials Project", "solid HfN from OQMD"], "adds_to_formation_energy_eV": 0.76}, "unpaired_electrons": {"+3": 0, "+1": 2, "0": 1, "-1": 0, "-3": 0}, "capture_of_a_carrier": {"charge_before": -3, "captures": "hole", "zero_phonon_line_eV": 2.6, "relaxation_energy_eV": 1.19, "mean_phonon_energy_meV": 44, "huang_rhys_factor": 26.8, "classical_barrier_to_nonradiative_capture_eV": 0.42, "emission_peak_if_radiative_eV": 1.42, "emission_width_at_300_K_eV": 0.65}}, "structure": {"cell": {"a": 4.031, "b": 10.51, "c": 10.535}, "sites": [["Hf", "4c", 0, 0.1918, 0.25], ["Hf", "8f", 0, 0.1438, 0.5571], ["O", "4c", 0, 0.7519, 0.25], ["O", "8f", 0, 0.0436, 0.116], ["N", "8f", 0, 0.3008, 0.0789]], "relaxed_in": "r²SCAN", "starting_structure": "a calculated one from the Materials Project"}, "ground_state": {"method": "r²SCAN", "program": "our DFT code", "energy_above_hull_meV_per_atom": 25, "magnetic_order": "none"}, "notes_on_the_results": {"notes": ["Aligned by the mean electrostatic potential, HSE06's valence-band top lies 0.48 eV below r²SCAN's, and its conduction-band bottom 0.32 eV above r²SCAN's, whose gap is 3.77 eV with the supercell's settings. These values leave out spin–orbit coupling, which hardly changes the ground state's gap. Unless it is said below, a deep level stays put while those edges move, so its depth changes by that edge's shift.", "The level (+3/+1) takes more than one electron at once, but there the charge +2 lies 0.08 eV higher, so near that a negative U isn't shown. The level (−1/−3) takes more than one electron at once (negative U), and there the charge −2 lies 0.44 eV higher.", "At a charge of −3, it has 2 Hf at 1.94 Å, and one O atom has moved 0.7 Å away from it. At a charge of −1, it has 1 N at 1.43 Å. At a charge of 0, with one unpaired electron and 53% of the atoms' spin on one N, it has 1 N at 1.35 Å. At a charge of +1, with two unpaired electrons and 73% of the atoms' spin on two N, it has 1 N at 1.29 Å. At a charge of +3, it has 1 N at 1.13 Å, and one N atom has moved 1.2 Å towards it.", "These energies put the crystal 7 meV per atom above its competing phases of other formulas, which is within the functional's error, so it is taken as level with them, which narrows the chemical potentials' range or fixes them. From its element at 0 K, whatever else that would form, it costs 1.03 eV less.", "At a charge of −3 the defect can capture a hole from the valence-band top, which frees 2.60 eV. The atoms then move, by 4.7 amu^½ Å in mass-weighted distance, and give 1.19 eV to phonons, so the emission peaks at 1.42 eV. Of that relaxation, 0.23 eV is the correction for the cell's size, mostly for the ions' polarisation beyond it. The motion and its forces are only those within the cell. By the forces that set off that motion, the phonons' mean energy is 44 meV, and so the Huang–Rhys factor is 27. That makes the band 0.54 eV wide at half its height in the cold, and 0.65 eV at 300 K. The two states' parabolas cross 0.42 eV up, which is the classical barrier to capture without light. Any error in HSE06's gap passes into these energies. This capture is at the level (−2/−3), 2.60 eV above the valence-band top and 1.97 eV below the conduction-band bottom. That isn't among the levels above, since the state at a charge of −2 misses being stable by 0.44 eV where it comes nearest. In that state, with one unpaired electron and 73% of the atoms' spin on one N, it has 2 Hf at 2.01 Å and 1 O at 2.25 Å, and one O atom has moved 0.7 Å away from it. Stiff modes rule the phonons' mean energy, so the Huang–Rhys factor is a lower bound. In our tests in GaN, this method's emission peaks were 0.15 to 0.9 eV too low.", "The search stops at a charge of +3, though the defect has more electrons to lose. So a level may be missing, and the formation energy too high where the Fermi level is low.", "N₂ and O₂ are taken as no richer than at 1000 K and 1 bar, and all else is at 0 K. With the Fermi level less than 0.05 eV above the valence-band top, or less than 0.69 eV below the conduction-band bottom, its energy is below zero, so it would form until it had pushed the Fermi level back.", "Each charge's spin was chosen at a k-point that splits degenerate levels, and in PBEsol unless another came close there, so a higher one may be the true one. Only its likeliest places were calculated, so a lower one may have been missed. Only the nearest neighbours are listed, so longer bonds may be left out. HSE06 often makes so wide a gap too narrow, by a few tenths of an eV or, in the widest, by over 2 eV, so levels may lie further from one edge or both than is given, and one just inside the true gap may be missed. The edges' error also passes into the formation energies of charged states, and of those with a shallow or localised carrier.", "The remaining notes are on the crystal's structure and ground state.", "The crystal lies 25 meV per atom above another structure of this formula, one from our own calculations in space group Cmc2_1."], "on_the_method": {"known_error": "This sort of defect wasn't checked systematically, but donors' levels deeper than 0.1 eV were 0.4 eV from measured ones on average, and anion vacancies' 0.6 eV; formation energies were 0.5 eV off for Schottky and Frenkel pairs, nearly all in halides, and a like calculation of neutral oxygen vacancies was 0.8 eV off."}}, "run_times": {"this_property": ["Our DFT code, r²SCAN single point (16 atoms, 48 k-points): 7 s on 4 vCPUs (Intel Xeon).", "Our DFT code, HSE06 single point with band energies (16 atoms, 24 k-points, bands at 3 k-points): 56 s on 16 vCPUs (Intel Xeon).", "Our DFT code, r²SCAN single point with band energies (16 atoms, 96 k-points, bands at 4 k-points): 12 s on 4 vCPUs (Intel Xeon 6975P-C).", "Our DFT code, r²SCAN DFPT Γ-point phonons, permittivity and Born charges with their ground state (16 atoms, 48 k-points, further k-points of its own for the field's response): 60 s on 16 vCPUs (AMD EPYC).", "pydefect, finite-size charge corrections, 39 runs: 2 to 4 s each on 4 vCPUs (AMD EPYC), summing to 87 s.", "Its runs, timed or not, include those on the perfect crystal, and any on an element, but not those behind its hull of competing phases."]}}